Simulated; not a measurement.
{"molecule": "MoOBr2", "what": "How dibromooxomolybdenum ionises, takes up an electron and breaks into ions, in the gas", "formula": "Br2MoO", "about": "Each species is calculated as one molecule in vacuum, in its lowest form found. Molecules are chosen to fill series, and some have never been made.", "series": ["The ions of MOBr2, in the gas", "The ions of Mo(O)X2, in the gas", "The ions of MoOₙBr2, in the gas", "The ions of MoOBrₙ, in the gas", "Ions by the loss of O from MOBr2, in the gas", "Ions by the loss of O from Mo(O)X2, in the gas", "Ions by the loss of O from MoOBrₙ, in the gas", "Ions by the loss of Br from MOBr2, in the gas", "Ions by the loss of X from Mo(O)X2, in the gas", "Ions by the loss of Br from MoOₙBr2, in the gas", "Ions by the loss of Br from MoOBrₙ, in the gas"], "method": {"program": "PySCF 2.15.1, with density fitting. Our own code converges most of its orbitals, by direct minimisation, moves the atoms, and does some of its sums in a faster order.", "structures": "Relaxed in ωB97X-D3(BJ) and def2-TZVP (def2-SVP on C and H past 12 atoms), with core potentials beyond Kr, and with diffuse s and p functions for an anion. Differences of its forces gave the harmonic vibrations. Hirshfeld's charges and spins rest on spherical, spin-restricted Hartree–Fock atoms in their ground configurations, with fractional fillings.", "search": "A neutral's shapes, conformers and spins were searched with the learned potential OrbMol-v2, and then with DFT. Each ion was relaxed in its likely spins, first in def2-SVP, from the neutral's structure, from forms that the potential proposed and, with up to 8 atoms, from stretched and bent ones. It's the lowest form that any start reached, even if its bonds changed. Other isomers weren't searched for, and may lie lower.", "energies": "Differences of single points on those structures, with all electrons and scalar relativity (X2C), in x2c-TZVPPall with diffuse s, p and d functions (on H, x2c-TZVPall with a diffuse s). Each electronic state is the lowest found in ωB97X-D3(BJ), and the other methods start from it. Open shells are unrestricted, and so is a singlet where that was found to lower it. The main method is ωB97M-V, whose VV10 term is added after convergence, and B2GP-PLYP is a double hybrid. Each species has the spin that is lowest in ωB97M-V, unless all three other functionals put another lower. PBE0, and r²SCAN more so, tend to spread a hole or an extra electron too widely, which makes such ions too stable. An anion counts only if it holds its electron, in ωB97M-V and at its own structure, since the energy of one that doesn't depends on the basis.", "CCSD(T)": "On BHandHLYP's determinant of the same state, in x2c-QZVPPall with diffuse s to f functions (on H, x2c-TZVPPall with diffuse s and p). The empty orbitals are cut to the natural ones with fillings over about 10⁻⁴, and MP2 adds the rest. The valence is correlated, with the outer core of groups 1 to 12 and the filled d shell of groups 13 and 14. It isn't extrapolated to a complete basis.", "shared_terms": "Every method's value includes the same spin–orbit shift, from two-component X2C with Boettger's screening, in a split-valence basis, with 30% exact and 70% non-collinear Slater exchange, whose spin part is scaled where a transition metal's spin would otherwise change. In tests that scaling itself lowered a state by up to 0.14 eV (2% of an ionisation energy), and which states had it isn't recorded. The shift can also miss much of a degenerate level's lowering, which matters most in small radicals of heavy metals. Adiabatic values and thresholds are for 0 K, with the same unscaled zero-point energies. Vertical ones have none. An affinity is positive where the anion lies below the neutral.", "neutrals_whose_search_was_refined_in_PBE0-D3(BJ)_in_dft": ["MoOBr2", "MoBr2", "MoOBr"]}, "checks_against_measurements": ["On 24 measured vertical ionisation energies of transition metals' compounds (d⁰ and d¹⁰ halides and oxides, metallocenes and two carbonyls), ωB97M-V is off by a mean of 0.22 eV (2.3%), which passes the limit of 5% that was set beforehand, as do its trends. It had no case like this one, so this counts as unchecked.", "On 23 measured adiabatic ionisation energies of transition metals' compounds (small oxides, carbonyls, Cp compounds and three monofluorides), ωB97M-V is off by a mean of 0.22 eV (2.9%), which passes the limit of 5% that was set beforehand, as do its trends. It had no case like this one, so this counts as unchecked.", "On 36 measured adiabatic electron affinities of transition metals' compounds (mostly oxides and carbonyls, with only two halides), ωB97M-V is off by a mean of 0.20 eV (9.8%), which passes the limit of 12% that was set beforehand, as do its trends. It had no case like this one, so this counts as unchecked.", "On 14 measured vertical detachment energies (two thirds of them of metal halides' closed-shell anions), ωB97M-V is off by a mean of 0.13 eV (2.7%), but that is too few to judge. It gave no value for 1 more. Its mean signed error is -2.0%, and its largest is 0.22 eV. Its differences between related molecules are 17% off, and 5 of the 5 that are clearly not zero have the right sign. The other methods' mean errors are PBE0-D3(BJ) 11.1% on 14, r²SCAN-D4 15.0% on 14, B2GP-PLYP-D3(BJ) 5.4% on 14, CCSD(T) 1.2% on 14.", "On 16 measured thresholds of dissociative ionisation (of halomethanes, three hydrides and three carbonyls), ωB97M-V is off by a mean of 0.25 eV (2.1%), which passes the limit of 3% that was set beforehand, as do its trends. It had no case like this one, so this counts as unchecked.", "Vertical affinities and the other thresholds have no check of their own."], "check_of_the_search": "120 of these molecules, of up to 25 atoms, were drawn at random and calculated again from other starts, with twice the search. Of 63 main-group ones, 59 kept their ionisation energies and adiabatic affinity within 0.05 eV (about 0.5% of an ionisation energy), and in 1 a value changed by over 0.2 eV or only one search found the ion. Of 57 with a transition metal, 54 kept their ionisation energies and adiabatic affinity within 0.05 eV (about 0.5% of an ionisation energy), and in none a value changed by over 0.2 eV or only one search found the ion.", "check_in_a_second_code": "Psi4 1.11 repeated ωB97M-V's single points for 56 small molecules drawn at random, from its own first guess and with no search for the electronic state. Of 99 adiabatic ionisation energies and affinities, 88 agree within 0.02 eV (about 0.2% of an ionisation energy, or 1% of an affinity), and 9 differ by over 0.1 eV. In 8 of those Psi4's total energies are the higher, as they would be if it stopped in a higher state. The median difference is 0.3 meV. ", "doubts": ["Some of these results are doubtful; see the notes after them."], "ionisation": {"vertical_ionisation_energy": {"eV": {"ωB97M-V": 9.41, "PBE0-D3(BJ)": 9.2, "r²SCAN-D4": 8.91, "B2GP-PLYP-D3(BJ)": 8.94, "CCSD(T)": 9.08}, "agreement": "They agree on its sign, and span 0.50 eV (5% of ωB97M-V's).", "of_which_eV": {"spin–orbit": -0.02}}, "adiabatic_ionisation_energy": {"eV": {"ωB97M-V": 9.14, "PBE0-D3(BJ)": 8.96, "r²SCAN-D4": 8.72, "B2GP-PLYP-D3(BJ)": 8.72, "CCSD(T)": 8.95}, "agreement": "They agree on its sign, and span 0.42 eV (5% of ωB97M-V's).", "of_which_eV": {"zero-point": 0.02, "spin–orbit": -0.01}}, "the_ion's_relaxation_from_the_neutral's_structure_in_ωB97M-V_eV": -0.29, "the_orbital_that_is_emptied_in_ωB97M-V": {"percent_on": {"Mo 4d": 59, "Br 4p": 39}, "rms_radius_Å": 1.8, "without_that_electron_it_is_a": "doublet"}}, "attachment": {"vertical_electron_affinity": {"eV": {"ωB97M-V": 2.19, "PBE0-D3(BJ)": 1.95, "r²SCAN-D4": 1.86, "B2GP-PLYP-D3(BJ)": 2.02, "CCSD(T)": 2.11}, "agreement": "They agree on its sign, and span 0.33 eV (15% of ωB97M-V's).", "of_which_eV": {"spin–orbit": 0.0}}, "adiabatic_electron_affinity": {"eV": {"ωB97M-V": 2.31, "PBE0-D3(BJ)": 2.05, "r²SCAN-D4": 1.97, "B2GP-PLYP-D3(BJ)": 2.14, "CCSD(T)": 2.24}, "agreement": "They agree on its sign, and span 0.34 eV (15% of ωB97M-V's).", "of_which_eV": {"zero-point": 0.01, "spin–orbit": 0.01}}, "anion's_vertical_detachment_energy": {"eV": {"ωB97M-V": 2.37, "PBE0-D3(BJ)": 2.12, "r²SCAN-D4": 2.01, "B2GP-PLYP-D3(BJ)": 2.17, "CCSD(T)": 2.26}, "agreement": "They agree on its sign, and span 0.36 eV (15% of ωB97M-V's).", "of_which_eV": {"spin–orbit": 0.01}}, "the_ion's_relaxation_from_the_neutral's_structure_in_ωB97M-V_eV": -0.11, "the_extra_electron's_orbital_in_the_relaxed_anion_in_ωB97M-V": {"percent_on": {"Mo 4d": 77, "Mo 5s": 18}, "rms_radius_Å": 1.5, "without_that_electron_it_is_a": "triplet"}}, "breaking": {"a_threshold_is": "The least energy that an electron has to bring, for two parts at rest in their lowest forms. An ion can appear later than that, since no barrier or rate of breaking is calculated, and attachment happens only at the molecule's resonances, which aren't calculated either. A negative threshold means that the step gives out energy. To break a bond into neutrals or an ion pair, an electron usually has to excite the molecule first, which can take several eV more than the energy given. Only the breaks that are listed were calculated, and another, such as one within a ligand or the loss of H2 or HX, may need less.", "breaks": [{"parts": [{"species": "MoBr2", "name": "molybdenum dibromide", "spins": {"MoBr2": "quintet", "MoBr2⁺": "quartet", "MoBr2⁻": "sextet"}, "in_ωB97M-V_eV": {"adiabatic ionisation energy": 8.54, "adiabatic electron affinity": 2.59}}, {"species": "O", "name": "oxygen atom", "spins": {"O": "triplet", "O⁺": "quartet", "O⁻": "doublet"}, "in_ωB97M-V_eV": {"adiabatic ionisation energy": 13.79, "adiabatic electron affinity": 1.47}}], "thresholds": [{"bond dissociation energy at 0 K": "MoOBr2 → MoBr2 + O", "eV": {"ωB97M-V": 6.5, "PBE0-D3(BJ)": 6.42, "r²SCAN-D4": 6.75, "B2GP-PLYP-D3(BJ)": 6.89, "CCSD(T)": 6.78}, "agreement": "They agree on its sign, and span 0.47 eV (7% of ωB97M-V's).", "of_which_eV": {"zero-point": -0.09, "spin–orbit": 0.0}}, {"dissociative ionisation": "e⁻ + MoOBr2 → MoBr2⁺ + O + 2 e⁻", "eV": {"ωB97M-V": 15.04, "PBE0-D3(BJ)": 14.84, "r²SCAN-D4": 15.06, "B2GP-PLYP-D3(BJ)": 15.21, "CCSD(T)": 15.2}, "agreement": "They agree on its sign, and span 0.37 eV (2% of ωB97M-V's).", "of_which_eV": {"zero-point": -0.08, "spin–orbit": -0.01}, "dissociation_energy_of_MoOBr2⁺_into_these_in_ωB97M-V_eV": 5.9}, {"dissociative ionisation": "e⁻ + MoOBr2 → MoBr2 + O⁺ + 2 e⁻", "eV": {"ωB97M-V": 20.28, "PBE0-D3(BJ)": 20.25, "r²SCAN-D4": 20.44, "B2GP-PLYP-D3(BJ)": 20.54, "CCSD(T)": 20.28}, "agreement": "They agree on its sign, and span 0.29 eV (1% of ωB97M-V's).", "of_which_eV": {"zero-point": -0.09, "spin–orbit": 0.0}, "dissociation_energy_of_MoOBr2⁺_into_these_in_ωB97M-V_eV": 11.14}, {"dissociative attachment": "e⁻ + MoOBr2 → MoBr2⁻ + O", "eV": {"ωB97M-V": 3.91, "PBE0-D3(BJ)": 3.83, "r²SCAN-D4": 4.22, "B2GP-PLYP-D3(BJ)": 4.33, "CCSD(T)": 4.1}, "agreement": "They agree on its sign, and span 0.50 eV (13% of ωB97M-V's).", "of_which_eV": {"zero-point": -0.1, "spin–orbit": 0.01}, "dissociation_energy_of_MoOBr2⁻_into_these_in_ωB97M-V_eV": 6.21}, {"dissociative attachment": "e⁻ + MoOBr2 → MoBr2 + O⁻", "eV": {"ωB97M-V": 5.03, "PBE0-D3(BJ)": 5.05, "r²SCAN-D4": 5.26, "B2GP-PLYP-D3(BJ)": 5.52, "CCSD(T)": 5.39}, "agreement": "They agree on its sign, and span 0.49 eV (10% of ωB97M-V's).", "of_which_eV": {"zero-point": -0.09, "spin–orbit": 0.0}, "dissociation_energy_of_MoOBr2⁻_into_these_in_ωB97M-V_eV": 7.33}, {"ion pair": "e⁻ + MoOBr2 → MoBr2⁺ + O⁻ + e⁻", "eV": {"ωB97M-V": 13.57, "PBE0-D3(BJ)": 13.47, "r²SCAN-D4": 13.57, "B2GP-PLYP-D3(BJ)": 13.83, "CCSD(T)": 13.81}, "agreement": "They agree on its sign, and span 0.36 eV (3% of ωB97M-V's).", "of_which_eV": {"zero-point": -0.08, "spin–orbit": -0.02}}]}, {"parts": [{"species": "MoOBr", "name": "bromooxomolybdenum", "spins": {"MoOBr": "quartet", "MoOBr⁺": "triplet", "MoOBr⁻": "triplet"}, "in_ωB97M-V_eV": {"adiabatic ionisation energy": 8.17, "adiabatic electron affinity": 1.56}}, {"species": "Br", "name": "bromine atom", "spins": {"Br": "doublet", "Br⁺": "triplet", "Br⁻": "singlet"}, "in_ωB97M-V_eV": {"adiabatic ionisation energy": 11.71, "adiabatic electron affinity": 3.23}}], "thresholds": [{"bond dissociation energy at 0 K": "MoOBr2 → MoOBr + Br", "eV": {"ωB97M-V": 3.73, "PBE0-D3(BJ)": 3.8, "r²SCAN-D4": 3.88, "B2GP-PLYP-D3(BJ)": 3.91, "CCSD(T)": 3.76}, "agreement": "They agree on its sign, and span 0.18 eV (5% of ωB97M-V's).", "of_which_eV": {"zero-point": -0.04, "spin–orbit": -0.15}}, {"dissociative ionisation": "e⁻ + MoOBr2 → MoOBr⁺ + Br + 2 e⁻", "eV": {"ωB97M-V": 11.89, "PBE0-D3(BJ)": 12.01, "r²SCAN-D4": 12.11, "B2GP-PLYP-D3(BJ)": 11.99, "CCSD(T)": 11.98}, "agreement": "They agree on its sign, and span 0.22 eV (2% of ωB97M-V's).", "of_which_eV": {"zero-point": -0.03, "spin–orbit": -0.15}, "dissociation_energy_of_MoOBr2⁺_into_these_in_ωB97M-V_eV": 2.75}, {"dissociative ionisation": "e⁻ + MoOBr2 → MoOBr + Br⁺ + 2 e⁻", "eV": {"ωB97M-V": 15.44, "PBE0-D3(BJ)": 15.55, "r²SCAN-D4": 15.69, "B2GP-PLYP-D3(BJ)": 15.58, "CCSD(T)": 15.43}, "agreement": "They agree on its sign, and span 0.26 eV (2% of ωB97M-V's).", "of_which_eV": {"zero-point": -0.04, "spin–orbit": -0.2}, "dissociation_energy_of_MoOBr2⁺_into_these_in_ωB97M-V_eV": 6.29}, {"dissociative attachment": "e⁻ + MoOBr2 → MoOBr⁻ + Br", "eV": {"ωB97M-V": 2.16, "PBE0-D3(BJ)": 2.47, "r²SCAN-D4": 2.58, "B2GP-PLYP-D3(BJ)": 2.41, "CCSD(T)": 2.21}, "agreement": "They agree on its sign, and span 0.42 eV (19% of ωB97M-V's).", "of_which_eV": {"zero-point": -0.05, "spin–orbit": -0.16}, "dissociation_energy_of_MoOBr2⁻_into_these_in_ωB97M-V_eV": 4.47}, {"dissociative attachment": "e⁻ + MoOBr2 → MoOBr + Br⁻", "eV": {"ωB97M-V": 0.5, "PBE0-D3(BJ)": 0.54, "r²SCAN-D4": 0.55, "B2GP-PLYP-D3(BJ)": 0.67, "CCSD(T)": 0.5}, "agreement": "They agree on its sign, and span 0.17 eV (34% of ωB97M-V's).", "of_which_eV": {"zero-point": -0.04, "spin–orbit": 0.01}, "dissociation_energy_of_MoOBr2⁻_into_these_in_ωB97M-V_eV": 2.8}, {"ion pair": "e⁻ + MoOBr2 → MoOBr⁺ + Br⁻ + e⁻", "eV": {"ωB97M-V": 8.66, "PBE0-D3(BJ)": 8.75, "r²SCAN-D4": 8.78, "B2GP-PLYP-D3(BJ)": 8.75, "CCSD(T)": 8.72}, "agreement": "They agree on its sign, and span 0.12 eV (1% of ωB97M-V's).", "of_which_eV": {"zero-point": -0.03, "spin–orbit": 0.0}}]}], "notes": ["In ωB97M-V the lowest dissociative ionisation here is e⁻ + MoOBr2 → MoOBr⁺ + Br + 2 e⁻, at 11.89 eV. It's the lowest in the other methods too.", "In ωB97M-V the lowest dissociative attachment here is e⁻ + MoOBr2 → MoOBr + Br⁻, at 0.50 eV. It's the lowest in the other methods too."]}, "structures": [{"species": "MoOBr2", "spin": "triplet", "⟨S²⟩_in_ωB97M-V": 2.01, "spins_relaxed": ["singlet", "triplet"], "electronic_energies_of_other_low_spins_over_this_one_eV": {"singlet": {"ωB97M-V": 0.28, "PBE0-D3(BJ)": 0.28, "r²SCAN-D4": 0.18, "B2GP-PLYP-D3(BJ)": 0.26, "note": "This is a mixture of spins (⟨S²⟩ is 0.91 in ωB97M-V), so the pure singlet's gap may differ much. It's probably about twice as large."}}, "in_ωB97X-D3(BJ)": {"parts": [{"part": "Mo", "count": 1, "Hirshfeld_charge_e": 0.67, "Hirshfeld_spin": 1.85}, {"part": "O", "count": 1, "distances_Å": {"Mo–O": 1.637}, "Hirshfeld_charge_e": -0.28, "Hirshfeld_spin": -0.06}, {"part": "Br", "count": 2, "distances_Å": {"Mo–Br": 2.408}, "Hirshfeld_charge_e": -0.2, "Hirshfeld_spin": 0.1}], "angles_degrees": {"Br–Mo–Br": [120], "Br–Mo–O": [120]}, "zero_point_energy_eV": 0.129, "harmonic_wavenumbers_cm⁻¹": "69 101 178 270 352 1113", "atoms_Å": "Mo 0.000 0.000 0.000; O 0.372 -1.592 0.087; Br -2.182 0.679 -0.758; Br 1.641 1.648 0.625"}}, {"species": "MoOBr2⁺", "spin": "doublet", "⟨S²⟩_in_ωB97M-V": 0.76, "spins_relaxed": ["doublet", "quartet"], "starts_relaxed": {"by the learned potential": 24, "by DFT": 9}, "in_ωB97X-D3(BJ)": {"parts": [{"part": "Mo", "count": 1, "Hirshfeld_charge_e": 0.95, "Hirshfeld_spin": 0.91}, {"part": "O", "count": 1, "distances_Å": {"Mo–O": 1.618}, "Hirshfeld_charge_e": -0.16, "Hirshfeld_spin": -0.03}, {"part": "Br", "count": 2, "distances_Å": {"Mo–Br": 2.305}, "Hirshfeld_charge_e": 0.11, "Hirshfeld_spin": 0.06}], "angles_degrees": {"Br–Mo–Br": [113], "Br–Mo–O": [111]}, "zero_point_energy_eV": 0.145, "harmonic_wavenumbers_cm⁻¹": "70 146 226 332 406 1159", "atoms_Å": "Mo 0.000 0.000 0.000; O 0.490 -1.515 -0.286; Br -1.757 0.573 -1.378; Br 1.768 1.475 -0.105"}}, {"species": "MoOBr2⁻", "spin": "doublet", "⟨S²⟩_in_ωB97M-V": 0.76, "spins_relaxed": ["doublet", "quartet"], "electronic_energies_of_other_low_spins_over_this_one_eV": {"quartet": {"ωB97M-V": 0.27, "PBE0-D3(BJ)": 0.09, "r²SCAN-D4": 0.07, "B2GP-PLYP-D3(BJ)": 0.31}}, "starts_relaxed": {"by the learned potential": 40, "by DFT": 16}, "in_ωB97X-D3(BJ)": {"parts": [{"part": "Mo", "count": 1, "Hirshfeld_charge_e": 0.2, "Hirshfeld_spin": 0.92}, {"part": "O", "count": 1, "distances_Å": {"Mo–O": 1.654}, "Hirshfeld_charge_e": -0.41, "Hirshfeld_spin": -0.03}, {"part": "Br", "count": 2, "distances_Å": {"Mo–Br": 2.483}, "Hirshfeld_charge_e": -0.4, "Hirshfeld_spin": 0.05}], "angles_degrees": {"Br–Mo–Br": [123], "Br–Mo–O": [118]}, "zero_point_energy_eV": 0.12, "harmonic_wavenumbers_cm⁻¹": "63 122 169 219 302 1068", "atoms_Å": "Mo 0.000 0.000 0.000; O -0.578 1.506 -0.369; Br -1.053 -1.966 -1.093; Br 1.877 -0.181 1.616"}}], "notes_on_the_results": {"doubts": ["ωB97M-V is 0.36 eV from CCSD(T) for e⁻ + MoOBr2 → MoBr2 + O⁻, so the main value is unsure.", "CCSD(T) is unsure, since its triples move it by 0.85 eV for e⁻ + MoOBr2 → MoBr2⁻ + O (and over 0.6 eV for 2 more thresholds).", "The methods disagree on the spin of MoOBr⁻: the quintet is lower in PBE0-D3(BJ) and r²SCAN-D4, by up to 0.18 eV. The relaxed MoOBr⁻ is taken as the triplet in every method."]}, "run_times": ["ωB97X-D3(BJ) relaxations of a neutral species, with its vibrations, and its single points in four functionals and with spin–orbit coupling, and its ions at that structure, its Hartree–Fock orbitals and its dipole in small fields, in PySCF, 5 runs (1 to 4 atoms): 18 to 1,110 s each on 4 vCPUs (AMD EPYC).", "CCSD(T) in a quadruple-zeta basis, in PySCF, 6 runs (4 atoms): 387 to 920 s each on 16 vCPUs (AMD EPYC).", "search over the ions' shapes, conformers and spins, with the learned potential OrbMol-v2, 3 runs (3 to 4 atoms): 26 to 36 s each on 4 vCPUs (AMD EPYC).", "ωB97X-D3(BJ) relaxations of a cation, with its vibrations, and its single points in four functionals and with spin–orbit coupling, in PySCF, 5 runs (1 to 4 atoms): 7 to 874 s each on 4 vCPUs (AMD EPYC, Intel Xeon).", "ωB97X-D3(BJ) relaxations of an anion, with its vibrations, and its single points in four functionals and with spin–orbit coupling, in PySCF, 5 runs (1 to 4 atoms): 10 to 1,823 s each on 4 vCPUs (AMD EPYC, Intel Xeon).", "CCSD(T) in a quadruple-zeta basis, in PySCF, 12 runs (3 atoms): 165 to 386 s each on 8 vCPUs (AMD EPYC, Intel Xeon).", "CCSD(T) in a quadruple-zeta basis, in PySCF, 6 runs (1 atoms): 5 to 16 s each on 4 vCPUs (AMD EPYC)."]}